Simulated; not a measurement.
{"formula": "SrSiS3", "space_group": "C2/m", "property": "Bader charges", "method": {"name": "r²SCAN, with Bader's analysis of the density", "program": "our DFT code", "known_error": "In our tests on over 100 crystals, our DFT code's and VASP's mean charges of an element differed by 0.01 e in the median, and by about 0.3 e at most, in perchlorates, where our DFT code's match a calculation with all the electrons."}, "notes": ["A Bader charge is not an oxidation state: in a salt it's usually smaller, and in an alloy it also counts how the atoms share the space.", "Our own script averages the atoms' charges, and gives any maximum of the density on a bond between two like atoms of a non-metal or metalloid to those atoms.", "The remaining notes are on the crystal's structure and ground state.", "The gap in r²SCAN is typically 20 to 30% too narrow, by our tests."], "structure": {"cell": {"a": 11.305, "b": 8.831, "c": 4.744, "beta": 93.04}, "sites": [["Sr", "4i", 0.203, 0, 0.7487], ["Si", "4g", 0, 0.3315, 0], ["S", "4i", 0.4011, 0, 0.2268], ["S", "8j", 0.1263, 0.2081, 0.2345]], "relaxed_in": "r²SCAN", "starting_structure": "a calculated one from the Alexandria database"}, "values": {"mean_charges_e": {"Sr": 1.61, "Si": 2.7, "S": -1.44}, "mean_basin_volumes_Å3": {"Sr": 19.9, "Si": 5.7, "S": 30.9}}, "ground_state": {"method": "r²SCAN", "program": "our DFT code", "energy_above_hull_meV_per_atom": 41, "magnetic_order": "none"}, "run_times": {"this_property": ["Our DFT code, r²SCAN single point with Bader charges (10 atoms, 192 k-points): 19 s on 4 vCPUs (AMD EPYC)."]}}